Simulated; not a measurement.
{"formula": "HfRhAu", "space_group": "P4/nmm", "property": "Bader charges", "method": {"name": "r²SCAN, with Bader's analysis of the density", "program": "our DFT code", "known_error": "In our tests on over 100 crystals, our DFT code's and VASP's mean charges of an element differed by 0.01 e in the median, and by about 0.3 e at most, in perchlorates, where our DFT code's match a calculation with all the electrons."}, "notes": ["A Bader charge is not an oxidation state: in a salt it's usually smaller, and in an alloy it also counts how the atoms share the space.", "Our own script averages the atoms' charges, and gives any maximum of the density on a bond between two like atoms of a non-metal or metalloid to those atoms.", "Electrons between the atoms, as in an electride, count as an atom's unless the density has a maximum there.", "The values leave out spin–orbit coupling."], "values": {"mean_charges_e": {"Hf": 1.76, "Rh": -1.0, "Au": -0.77}, "mean_basin_volumes_Å3": {"Hf": 12.7, "Rh": 18.8, "Au": 20.5}}, "structure": {"origin_choice": 2, "cell": {"a": 3.443, "c": 8.775}, "sites": [["Hf", "2c", 0.25, 0.25, 0.2271], ["Rh", "2c", 0.25, 0.25, 0.9057], ["Au", "2c", 0.25, 0.25, 0.5866]], "relaxed_in": "r²SCAN", "starting_structure": "a calculated one from the Open Quantum Materials Database"}, "ground_state": {"method": "r²SCAN", "program": "our DFT code", "energy_above_hull_meV_per_atom": 53, "magnetic_order": "none"}, "run_times": {"this_property": ["Our DFT code, r²SCAN single point with Bader charges (6 atoms, 784 k-points): 12 s on 4 vCPUs (AMD EPYC)."]}}